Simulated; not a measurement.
{"formula": "Y3Cu2Zn4", "space_group": "C2/m", "property": "orbital make-up of the electronic states", "method": {"name": "r²SCAN, with Löwdin's projections of the states", "program": "our DFT code", "known_error": "In our tests on 61 crystals, our DFT code and VASP agreed within 0.05 eV on a centre and 1 point on a share nine times in ten, but another choice of orbitals often changes a share by 10 to 60% of itself, and typically moves a centre by 0.1 eV, or by 0.3 for an early metal's d and 0.7 for a metal's p."}, "notes": ["Our DFT code projects the states on free atoms' orbitals, made orthogonal by Löwdin's method, and our own script averages over energy, so counts and shares are approximate.", "A shell's centre is the mean energy of the middle 80% of its filled states, over all its element's atoms, and its marks are the means around their 10% and 90% points. Its count includes its share of the bonds, so a formally empty shell has one too.", "In our tests against measurement (in arXiv:1505.05245 and arXiv:2007.11150), r²SCAN put the d states of Zn and Cd 1.6 to 3.2 eV too high.", "Energies are from the Fermi level, and states are counted down to −12 eV, or −17 for Y 4d and Zn 3d. A shell may have gaps between its marks, so its centre is a mean and needn't be a level. Weight in a distant band can pull a mark far out, and the centre too.", "Densities of states are of both spins, and are converged to about 5%, except beside narrow peaks and in dips. Those at the Fermi level are averaged over about 0.1 eV, so beside a steep edge they take in its tail.", "The rest of the states lies in shells that aren't named, such as most elements' outer s, or in no orbital, as between the atoms. Most metals' empty p shells aren't projected on, so their neighbours' counts and shares take in part of that weight.", "The d shell of Y is wide enough to take in part of the neighbours' states, so its weight in the filled states and at the Fermi level can be too high."], "structure": {"cell": {"a": 10.415, "b": 4.334, "c": 8.312, "beta": 111.54}, "sites": [["Y", "2a", 0, 0, 0], ["Y", "4i", 0.3261, 0, 0.3426], ["Cu", "4i", 0.3981, 0, 0.7296], ["Zn", "4i", 0.0438, 0, 0.3774], ["Zn", "4i", 0.2772, 0, 0.9409]], "relaxed_in": "r²SCAN", "starting_structure": "a calculated one from the Alexandria database"}, "values": {"filled_shells": {"Y 4d": {"electrons_per_atom": 2.5, "centre_eV": -1.98, "lower_mark_eV": -5.3, "upper_mark_eV": -0.2}, "Cu 3d": {"electrons_per_atom": 9.7, "centre_eV": -3.1, "lower_mark_eV": -3.5, "upper_mark_eV": -2.7}, "Zn 3d": {"electrons_per_atom": 9.9, "centre_eV": -7.26, "lower_mark_eV": -7.6, "upper_mark_eV": -7.0}}, "states_at_the_fermi_level_per_eV_per_atom": 0.78, "mean_states_per_eV_per_atom_in_ranges_from_the_fermi_level": {"−1.5 to 0 eV": 0.55, "−0.3 to 0 eV": 0.78, "0 to 0.3 eV": 0.69, "0 to 1.5 eV": 0.58}, "shares_at_the_fermi_level_percent": {"Y 4d": 58, "Cu 3d": 3, "Zn 3d": 1, "the rest": 38}, "states_at_the_fermi_level_per_eV_per_atom_of_its_element": {"Y 4d": 1.36, "Cu 3d": 0.12, "Zn 3d": 0.012}}, "ground_state": {"method": "r²SCAN", "program": "our DFT code", "energy_above_hull_meV_per_atom": 22, "magnetic_order": "none"}, "notes_on_the_results": {"notes": ["Within 1.5 eV of the Fermi level the density of states, per eV and atom and averaged over about 0.1 eV, is highest (0.79) at −0.05 eV. It stays above half of that from −1.13 to +1.38 eV. Within 1.5 eV of the Fermi level it is lowest (0.27) at the lower end of that range."]}, "run_times": {"this_property": ["Our DFT code, r²SCAN single point with density of states (9 atoms, 405 k-points, 2,601-point k-mesh for the density of states): 50 s on 16 vCPUs (AMD EPYC)."]}}